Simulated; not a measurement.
{"material": "amorphous Si₀.₆Ti₀.₄O₂ on AlGaAs₂", "family": "amorphous insulators on silicon, germanium and other cubic channels", "design": {"channel": "AlGaAs2", "host": "Si", "guest": "Ti", "share": 0.4, "nitrogen": 0}, "what": "one periodic stack of amorphous Si₀.₆Ti₀.₄O₂ and AlGaAs₂(001), with two interfaces", "formula": "Al24Ga24Ti19As40O106Si28", "method": "A stack is periodic, with two abrupt interfaces on AlGaAs₂(001), and has no native oxide, interlayer, hydrogen or fixed charge. Both of the channel's faces end in Al and Ga. The insulator has just enough extra anions to take the electrons of the faces' cut bonds. The channel is an unstrained, ordered cell of eight atoms, and not a random alloy. The insulator was melted and quenched between the faces by the learned potential PET-MAD, with every mass set to 25 u, under restraints that keep the channel whole, its back bonds free of anions, the anions apart and the film unpolarised. Then r²SCAN relaxed it for up to about eight steps at one k-point, with the channel's inner planes held, and lined up the two sides by the potentials at their atoms. The insulator's edges are medians over 6 cells of the glass alone, which PET-MAD quenched and r²SCAN relaxed. They are from PBE0 with 1/ε∞ of exact exchange, in one snapshot of PET-MAD's zero-point and 300 K vibrations. The channel's edges are HSE06's at r²SCAN's lattice, with the valence edge raised as spin–orbit coupling raises r²SCAN's. The code is our DFT code, but for the channel's lattice and spin–orbit shift and the glass's ε∞, which are VASP's.", "check_against_measurements": {"summary": "This method failed its check, against internal photoemission from one group on 12 channels and photoemission from seven groups on silicon. Between channels, a change in the insulator's conduction edge over the channel's valence edge was 0.68 eV off (root mean square), where 0.5 was allowed and predicting no change gives 0.70. A change of insulator was 0.69 eV off for electrons, against 0.64, and 0.87 for holes, against 0.92. Without silica, both were about twice as far off as predicting no change. Against internal photoemission, the conduction edges of insulators other than silica lay 0.5 eV too low on silicon, on average, and 0.5 eV too high on germanium. Barriers for holes were 0.7 eV too high on average, and Al₂O₃'s and HfO₂'s on silicon 0.9 to 2.3 eV too high. Nine of the alloy channels weren't compared, SiGe among them. The channel's gap, which the barrier for electrons subtracts, is unchecked, as are the density, the permittivity and the bonds.", "properties": {}}, "caveats": ["The potential feels no long-range field, and it sets where the ions near the interface end up, and so the interface's dipole. Melting eight pairs again in r²SCAN moved their mean barriers by up to 0.7 eV, and the standard errors leave that out.", "A stack has a gap if r²SCAN gives it over 0.3 eV at its one k-point. The others are averaged in, and the mean is unsound if they are the majority.", "By our own rule, a cell is partly crystallised if its cations' strongest Bragg peak is over half a perfect crystal's. Glassy ones have 0.15 to 0.4 of it, and some lie between.", "The hybrid's gaps of these glasses can miss those of real films by about 2 eV either way. Silica's is 9.9 eV against a measured 8.9 (Afanas'ev and Stesmans, 2000)."], "this_stack": {"electron_barrier_ev": 1.539, "hole_barrier_ev": 3.79, "r2scan_gap_at_one_k_point_ev": 1.24}, "mean_of_all_stacks": {"electron_barrier_ev": null, "hole_barrier_ev": null, "percent_with_a_gap": 40.0}, "partly_crystallised": false, "strongest_bragg_peak_of_the_cations": 0.205, "mean_atom_of_the_channel_faces": {"bonds_to_insulator_anions": 2.062, "bonds_to_insulator_cations": 0.25, "bonds_along_the_face": 0.0, "share_with_under_four_bonds": 0.062}, "largest_force_left_ev_angstrom": 0.061, "quench_ps": 13.8, "structure_from_learned_potential": {"lattice_angstrom": [[11.347, 0.0, 0.0], [0.0, 11.347, 0.0], [0.0, 0.0, 34.113]], "sites_fractional": [["Al", 0.0177, 0.0066, 0.4295], ["Ga", 0.2844, 0.2877, 0.4136], ["Al", 0.9787, 0.4774, 0.4164], ["Ga", 0.2687, 0.7649, 0.4122], ["Al", 0.4668, 0.9752, 0.4221], ["Ga", 0.7629, 0.2642, 0.4087], ["Al", 0.5012, 0.5276, 0.4195], ["Ga", 0.7322, 0.7304, 0.3995], ["As", 0.1272, 0.3807, 0.3742], ["As", 0.38, 0.1267, 0.377], ["As", 0.1229, 0.8868, 0.3776], ["As", 0.3843, 0.6325, 0.3708], ["As", 0.6202, 0.3866, 0.3756], ["As", 0.8874, 0.1187, 0.378], ["As", 0.6194, 0.8889, 0.3744], ["As", 0.8885, 0.6221, 0.3718], ["Al", 0.004, 0.2495, 0.3337], ["Ga", 0.2492, 0.0056, 0.3349], ["Al", 0.0092, 0.7601, 0.3332], ["Ga", 0.2536, 0.5061, 0.3327], ["Al", 0.5015, 0.2519, 0.334], ["Ga", 0.7553, 0.0053, 0.3335], ["Al", 0.5048, 0.756, 0.331], ["Ga", 0.7506, 0.4987, 0.3319], ["As", 0.1246, 0.125, 0.2911], ["As", 0.3754, 0.375, 0.2911], ["As", 0.1246, 0.625, 0.2911], ["As", 0.3754, 0.875, 0.2911], ["As", 0.6246, 0.125, 0.2911], ["As", 0.8754, 0.375, 0.2911], ["As", 0.6246, 0.625, 0.2911], ["As", 0.8754, 0.875, 0.2911], ["Al", 0.0, 0.0, 0.2495], ["Ga", 0.25, 0.25, 0.2495], ["Al", 0.0, 0.5, 0.2495], ["Ga", 0.25, 0.75, 0.2495], ["Al", 0.5, 0.0, 0.2495], ["Ga", 0.75, 0.25, 0.2495], ["Al", 0.5, 0.5, 0.2495], ["Ga", 0.75, 0.75, 0.2495], ["As", 0.1246, 0.375, 0.2079], ["As", 0.3754, 0.125, 0.2079], ["As", 0.1246, 0.875, 0.2079], ["As", 0.3754, 0.625, 0.2079], ["As", 0.6246, 0.375, 0.2079], ["As", 0.8754, 0.125, 0.2079], ["As", 0.6246, 0.875, 0.2079], ["As", 0.8754, 0.625, 0.2079], ["Al", 0.0, 0.25, 0.1663], ["Ga", 0.25, 0.0, 0.1663], ["Al", 0.0, 0.75, 0.1663], ["Ga", 0.25, 0.5, 0.1663], ["Al", 0.5, 0.25, 0.1663], ["Ga", 0.75, 0.0, 0.1663], ["Al", 0.5, 0.75, 0.1663], ["Ga", 0.75, 0.5, 0.1663], ["As", 0.1246, 0.125, 0.1247], ["As", 0.3754, 0.375, 0.1247], ["As", 0.1246, 0.625, 0.1247], ["As", 0.3754, 0.875, 0.1247], ["As", 0.6246, 0.125, 0.1247], ["As", 0.8754, 0.375, 0.1247], ["As", 0.6246, 0.625, 0.1247], ["As", 0.8754, 0.875, 0.1247], ["Al", 0.994, 0.0035, 0.0808], ["Ga", 0.2506, 0.2514, 0.0831], ["Al", 0.0044, 0.4926, 0.0841], ["Ga", 0.2472, 0.7539, 0.0831], ["Al", 0.4947, 0.0041, 0.0842], ["Ga", 0.7534, 0.2498, 0.0834], ["Al", 0.4998, 0.4991, 0.0846], ["Ga", 0.7454, 0.7561, 0.0824], ["As", 0.1192, 0.3626, 0.0413], ["As", 0.3882, 0.1392, 0.0401], ["As", 0.1151, 0.8687, 0.0387], ["As", 0.3761, 0.6249, 0.0447], ["As", 0.6311, 0.3821, 0.0435], ["As", 0.8718, 0.1343, 0.0386], ["As", 0.6003, 0.8739, 0.0415], ["As", 0.8849, 0.6262, 0.0461], ["Al", 0.0012, 0.2543, 0.9889], ["Ga", 0.2475, 0.009, 0.0104], ["Al", 0.0166, 0.7027, 0.9952], ["Ga", 0.2299, 0.5141, 0.007], ["Al", 0.5341, 0.2552, 0.996], ["Ga", 0.7276, 0.0085, 0.0048], ["Al", 0.5323, 0.6941, 0.9997], ["Ga", 0.7514, 0.5212, 0.0033], ["Ti", 0.1497, 0.5853, 0.8633], ["Si", 0.2701, 0.154, 0.8749], ["O", 0.9128, 0.8635, 0.5391], ["O", 0.8517, 0.0061, 0.7344], ["O", 0.0782, 0.6891, 0.8964], ["O", 0.8157, 0.4814, 0.8188], ["O", 0.6346, 0.0556, 0.7629], ["Si", 0.1301, 0.1251, 0.9404], ["O", 0.5607, 0.797, 0.4908], ["O", 0.2374, 0.5098, 0.4946], ["O", 0.5673, 0.0605, 0.612], ["O", 0.3428, 0.8742, 0.8292], ["Ti", 0.6941, 0.0124, 0.6409], ["O", 0.1705, 0.4579, 0.8976], ["O", 0.0945, 0.2091, 0.5973], ["Si", 0.6349, 0.7276, 0.6691], ["Si", 0.773, 0.7597, 0.9572], ["O", 0.6835, 0.8505, 0.6496], ["O", 0.8904, 0.1119, 0.8746], ["Ti", 0.1155, 0.1737, 0.7195], ["Ti", 0.6502, 0.1041, 0.4913], ["Si", 0.6295, 0.4723, 0.5334], ["O", 0.52, 0.8687, 0.88], ["O", 0.2185, 0.6218, 0.568], ["O", 0.55, 0.0546, 0.4556], ["Si", 0.0095, 0.8548, 0.5749], ["Si", 0.8506, 0.8857, 0.4967], ["O", 0.2331, 0.0461, 0.7037], ["O", 0.9708, 0.8666, 0.7846], ["O", 0.511, 0.3579, 0.96], ["O", 0.2378, 0.378, 0.5689], ["Si", 0.8282, 0.992, 0.8894], ["Si", 0.5081, 0.5974, 0.5985], ["Si", 0.1264, 0.2137, 0.4847], ["O", 0.9367, 0.9081, 0.9046], ["O", 0.827, 0.0887, 0.6247], ["O", 0.9939, 0.2743, 0.4937], ["O", 0.6749, 0.074, 0.6889], ["Ti", 0.6436, 0.7936, 0.8567], ["O", 0.5773, 0.7558, 0.7125], ["Si", 0.5107, 0.0805, 0.7833], ["O", 0.8583, 0.3869, 0.4323], ["O", 0.1418, 0.8441, 0.5569], ["O", 0.2639, 0.1893, 0.8293], ["O", 0.0383, 0.5039, 0.8362], ["Si", 0.834, 0.3925, 0.9335], ["O", 0.4845, 0.7018, 0.5666], ["Ti", 0.9904, 0.1116, 0.6239], ["O", 0.9818, 0.5987, 0.6779], ["O", 0.3669, 0.8715, 0.4346], ["O", 0.0426, 0.1382, 0.6726], ["O", 0.9142, 0.6467, 0.774], ["O", 0.9318, 0.3702, 0.9669], ["O", 0.7518, 0.9202, 0.8578], ["Ti", 0.4488, 0.8057, 0.529], ["Si", 0.1329, 0.5875, 0.4743], ["O", 0.2419, 0.823, 0.7573], ["O", 0.4802, 0.5972, 0.9649], ["O", 0.681, 0.5955, 0.7691], ["Ti", 0.5734, 0.7122, 0.7647], ["Ti", 0.8522, 0.3393, 0.4853], ["O", 0.662, 0.594, 0.5107], ["O", 0.9945, 0.2723, 0.7343], ["O", 0.6405, 0.6414, 0.4345], ["Si", 0.9216, 0.4291, 0.8454], ["O", 0.3024, 0.6246, 0.8468], ["O", 0.1776, 0.1825, 0.5275], ["O", 0.4885, 0.2233, 0.7921], ["O", 0.6205, 0.1419, 0.974], ["O", 0.4495, 0.5753, 0.4659], ["O", 0.8861, 0.4358, 0.8915], ["O", 0.3042, 0.4395, 0.9594], ["O", 0.902, 0.0873, 0.8008], ["O", 0.7508, 0.7449, 0.9101], ["O", 0.7686, 0.2273, 0.739], ["Ti", 0.456, 0.5297, 0.8483], ["Si", 0.9809, 0.7361, 0.8035], ["Si", 0.4455, 0.4749, 0.9453], ["O", 0.1597, 0.5084, 0.6276], ["Ti", 0.2482, 0.98, 0.7483], ["O", 0.4073, 0.3922, 0.4305], ["O", 0.7515, 0.988, 0.5043], ["O", 0.424, 0.6741, 0.7817], ["O", 0.3571, 0.0433, 0.8821], ["Si", 0.2314, 0.3628, 0.9247], ["O", 0.5186, 0.0394, 0.8291], ["O", 0.7334, 0.6264, 0.6764], ["O", 0.8463, 0.3531, 0.6775], ["O", 0.7503, 0.4927, 0.9515], ["O", 0.4293, 0.4888, 0.899], ["O", 0.1341, 0.6186, 0.9849], ["O", 0.1196, 0.7089, 0.8144], ["Si", 0.2534, 0.503, 0.5922], ["Ti", 0.4708, 0.092, 0.5714], ["O", 0.9895, 0.7384, 0.6012], ["O", 0.1492, 0.272, 0.9511], ["O", 0.0091, 0.1163, 0.9642], ["O", 0.1422, 0.1175, 0.8933], ["O", 0.2321, 0.2916, 0.465], ["O", 0.2319, 0.0452, 0.9595], ["O", 0.0886, 0.6799, 0.5075], ["Si", 0.4326, 0.9533, 0.8554], ["O", 0.0834, 0.0464, 0.7572], ["Si", 0.8128, 0.5457, 0.7765], ["O", 0.7506, 0.3947, 0.5234], ["O", 0.1013, 0.1079, 0.4545], ["O", 0.4371, 0.9515, 0.5498], ["Si", 0.2098, 0.2355, 0.5706], ["O", 0.3963, 0.0288, 0.763], ["O", 0.7832, 0.7678, 0.4781], ["O", 0.8938, 0.5153, 0.6181], ["O", 0.6088, 0.5096, 0.5794], ["O", 0.784, 0.8879, 0.9755], ["O", 0.5617, 0.3962, 0.8441], ["O", 0.6841, 0.6825, 0.9863], ["O", 0.2364, 0.2563, 0.7462], ["O", 0.3901, 0.519, 0.6052], ["O", 0.7311, 0.2176, 0.8302], ["O", 0.8425, 0.4524, 0.7419], ["Si", 0.6705, 0.1638, 0.9281], ["O", 0.6221, 0.8117, 0.8034], ["Ti", 0.3255, 0.2858, 0.7905], ["Ti", 0.2908, 0.7452, 0.8024], ["O", 0.543, 0.6624, 0.6389], ["Ti", 0.9311, 0.7519, 0.8964], ["O", 0.7483, 0.2226, 0.466], ["O", 0.7374, 0.04, 0.9227], ["O", 0.9375, 0.9256, 0.4622], ["O", 0.9126, 0.7119, 0.9568], ["Ti", 0.5823, 0.2461, 0.8437], ["Si", 0.9503, 0.9975, 0.769], ["O", 0.3339, 0.1714, 0.5829], ["Si", 0.6563, 0.6981, 0.4797], ["Ti", 0.0253, 0.6009, 0.627], ["O", 0.0186, 0.5078, 0.4638], ["O", 0.9491, 0.2948, 0.8325], ["Ti", 0.3807, 0.4469, 0.4832], ["O", 0.5662, 0.6403, 0.8533], ["O", 0.3542, 0.4238, 0.8095], ["O", 0.5682, 0.1545, 0.5331], ["O", 0.3129, 0.2689, 0.9007], ["O", 0.9042, 0.7306, 0.8443], ["O", 0.5077, 0.4118, 0.5175], ["O", 0.5731, 0.1899, 0.8949], ["Si", 0.8684, 0.1791, 0.8339], ["Si", 0.1902, 0.7255, 0.537], ["O", 0.7626, 0.2706, 0.928], ["Si", 0.7346, 0.0908, 0.731], ["O", 0.1747, 0.6528, 0.4351], ["Ti", 0.8467, 0.5164, 0.6688], ["Si", 0.8651, 0.3213, 0.723], ["O", 0.3066, 0.7604, 0.5126], ["O", 0.0167, 0.9687, 0.6031]]}, "structure_after_r2scan": {"lattice_angstrom": [[11.347, 0.0, 0.0], [0.0, 11.347, 0.0], [0.0, 0.0, 34.113]], "sites_fractional": [["Al", 0.0143, 0.0007, 0.4257], ["Ga", 0.2821, 0.2839, 0.4123], ["Al", 0.9766, 0.4721, 0.415], ["Ga", 0.2691, 0.762, 0.4111], ["Al", 0.4666, 0.9704, 0.4204], ["Ga", 0.7602, 0.2593, 0.4074], ["Al", 0.5009, 0.5243, 0.4179], ["Ga", 0.744, 0.7361, 0.4062], ["As", 0.1265, 0.3779, 0.3735], ["As", 0.3787, 0.1244, 0.3765], ["As", 0.124, 0.8828, 0.3763], ["As", 0.3831, 0.6298, 0.3701], ["As", 0.6195, 0.3829, 0.375], ["As", 0.8862, 0.1174, 0.3767], ["As", 0.6231, 0.8831, 0.3756], ["As", 0.8865, 0.6219, 0.3728], ["Al", 0.003, 0.2487, 0.333], ["Ga", 0.2492, 0.0042, 0.334], ["Al", 0.0073, 0.757, 0.333], ["Ga", 0.2521, 0.5045, 0.3322], ["Al", 0.5001, 0.2496, 0.3335], ["Ga", 0.7531, 0.0026, 0.3333], ["Al", 0.5059, 0.7547, 0.3314], ["Ga", 0.7502, 0.4997, 0.3323], ["As", 0.1246, 0.125, 0.2911], ["As", 0.3754, 0.375, 0.2911], ["As", 0.1246, 0.625, 0.2911], ["As", 0.3754, 0.875, 0.2911], ["As", 0.6246, 0.125, 0.2911], ["As", 0.8754, 0.375, 0.2911], ["As", 0.6246, 0.625, 0.2911], ["As", 0.8754, 0.875, 0.2911], ["Al", 0.0, 0.0, 0.2495], ["Ga", 0.25, 0.25, 0.2495], ["Al", 0.0, 0.5, 0.2495], ["Ga", 0.25, 0.75, 0.2495], ["Al", 0.5, 0.0, 0.2495], ["Ga", 0.75, 0.25, 0.2495], ["Al", 0.5, 0.5, 0.2495], ["Ga", 0.75, 0.75, 0.2495], ["As", 0.1246, 0.375, 0.2079], ["As", 0.3754, 0.125, 0.2079], ["As", 0.1246, 0.875, 0.2079], ["As", 0.3754, 0.625, 0.2079], ["As", 0.6246, 0.375, 0.2079], ["As", 0.8754, 0.125, 0.2079], ["As", 0.6246, 0.875, 0.2079], ["As", 0.8754, 0.625, 0.2079], ["Al", 0.0, 0.25, 0.1663], ["Ga", 0.25, 0.0, 0.1663], ["Al", 0.0, 0.75, 0.1663], ["Ga", 0.25, 0.5, 0.1663], ["Al", 0.5, 0.25, 0.1663], ["Ga", 0.75, 0.0, 0.1663], ["Al", 0.5, 0.75, 0.1663], ["Ga", 0.75, 0.5, 0.1663], ["As", 0.1246, 0.125, 0.1247], ["As", 0.3754, 0.375, 0.1247], ["As", 0.1246, 0.625, 0.1247], ["As", 0.3754, 0.875, 0.1247], ["As", 0.6246, 0.125, 0.1247], ["As", 0.8754, 0.375, 0.1247], ["As", 0.6246, 0.625, 0.1247], ["As", 0.8754, 0.875, 0.1247], ["Al", 0.9957, 0.001, 0.081], ["Ga", 0.2502, 0.2516, 0.0829], ["Al", 0.0041, 0.4923, 0.0834], ["Ga", 0.2475, 0.7533, 0.0828], ["Al", 0.4947, 0.0039, 0.0836], ["Ga", 0.752, 0.2499, 0.0838], ["Al", 0.4992, 0.4989, 0.0841], ["Ga", 0.7444, 0.7555, 0.0824], ["As", 0.1164, 0.3584, 0.0398], ["As", 0.3889, 0.1403, 0.0393], ["As", 0.1142, 0.8662, 0.0373], ["As", 0.3737, 0.622, 0.0432], ["As", 0.6303, 0.38, 0.0428], ["As", 0.8674, 0.1277, 0.0392], ["As", 0.5966, 0.8682, 0.0408], ["As", 0.8819, 0.6254, 0.045], ["Al", 0.9876, 0.2461, 0.9906], ["Ga", 0.2459, 0.0107, 0.01], ["Al", 0.0153, 0.7002, 0.9946], ["Ga", 0.2271, 0.5102, 0.0054], ["Al", 0.5344, 0.2533, 0.9949], ["Ga", 0.7263, 0.9997, 0.0046], ["Al", 0.5292, 0.6898, 0.998], ["Ga", 0.7508, 0.5156, 0.0025], ["Ti", 0.1516, 0.5814, 0.8614], ["Si", 0.2695, 0.1445, 0.8738], ["O", 0.9121, 0.8454, 0.5313], ["O", 0.8557, 0.9953, 0.7334], ["O", 0.0824, 0.6864, 0.8949], ["O", 0.8122, 0.4856, 0.8239], ["O", 0.6413, 0.0469, 0.7622], ["Si", 0.1256, 0.1282, 0.9392], ["O", 0.5579, 0.7856, 0.4894], ["O", 0.2399, 0.5017, 0.4937], ["O", 0.5651, 0.0511, 0.6111], ["O", 0.3408, 0.8653, 0.8253], ["Ti", 0.6926, 0.0008, 0.6391], ["O", 0.1772, 0.4538, 0.894], ["O", 0.092, 0.2024, 0.595], ["Si", 0.641, 0.715, 0.6667], ["Si", 0.7705, 0.7543, 0.9559], ["O", 0.6827, 0.8378, 0.6456], ["O", 0.8915, 0.1009, 0.8714], ["Ti", 0.1223, 0.1539, 0.7148], ["Ti", 0.6491, 0.0959, 0.4898], ["Si", 0.6343, 0.4614, 0.5318], ["O", 0.5177, 0.855, 0.8763], ["O", 0.1942, 0.6086, 0.5709], ["O", 0.5457, 0.052, 0.4548], ["Si", 0.0051, 0.8443, 0.5685], ["Si", 0.8459, 0.873, 0.4901], ["O", 0.2378, 0.0215, 0.6996], ["O", 0.9697, 0.8614, 0.7854], ["O", 0.5112, 0.3564, 0.9589], ["O", 0.2389, 0.3671, 0.5661], ["Si", 0.8265, 0.9846, 0.8876], ["Si", 0.5157, 0.589, 0.5966], ["Si", 0.1248, 0.2013, 0.4831], ["O", 0.9343, 0.9007, 0.9033], ["O", 0.8235, 0.0805, 0.6234], ["O", 0.9932, 0.2639, 0.4924], ["O", 0.6744, 0.0549, 0.6879], ["Ti", 0.6472, 0.7824, 0.8556], ["O", 0.5892, 0.7406, 0.7108], ["Si", 0.5136, 0.0676, 0.7805], ["O", 0.8565, 0.381, 0.4312], ["O", 0.1414, 0.8356, 0.5534], ["O", 0.2666, 0.1769, 0.8277], ["O", 0.0372, 0.5005, 0.8356], ["Si", 0.829, 0.3889, 0.9337], ["O", 0.5028, 0.7007, 0.5671], ["Ti", 0.9879, 0.1, 0.62], ["O", 0.9939, 0.5973, 0.6691], ["O", 0.3665, 0.8678, 0.4343], ["O", 0.0462, 0.1103, 0.6682], ["O", 0.9128, 0.6388, 0.774], ["O", 0.9164, 0.3635, 0.9701], ["O", 0.7496, 0.9126, 0.856], ["Ti", 0.4513, 0.7963, 0.5292], ["Si", 0.1357, 0.5782, 0.4725], ["O", 0.2453, 0.8057, 0.753], ["O", 0.4765, 0.5965, 0.962], ["O", 0.6857, 0.574, 0.7663], ["Ti", 0.5827, 0.6961, 0.7631], ["Ti", 0.8525, 0.3289, 0.4836], ["O", 0.6673, 0.5825, 0.5084], ["O", 0.0025, 0.2525, 0.729], ["O", 0.6341, 0.6304, 0.4312], ["Si", 0.9213, 0.4279, 0.8479], ["O", 0.3047, 0.6133, 0.8425], ["O", 0.1774, 0.17, 0.5257], ["O", 0.4896, 0.21, 0.7891], ["O", 0.6217, 0.1425, 0.9719], ["O", 0.4542, 0.5696, 0.4659], ["O", 0.8952, 0.4364, 0.8945], ["O", 0.3041, 0.4356, 0.9569], ["O", 0.916, 0.0919, 0.7974], ["O", 0.7489, 0.7383, 0.9086], ["O", 0.7735, 0.2159, 0.7334], ["Ti", 0.4581, 0.5189, 0.8459], ["Si", 0.9808, 0.7292, 0.8032], ["Si", 0.445, 0.4719, 0.9435], ["O", 0.1708, 0.4876, 0.6287], ["Ti", 0.2536, 0.9628, 0.7452], ["O", 0.4041, 0.39, 0.4296], ["O", 0.7478, 0.9738, 0.4998], ["O", 0.4308, 0.6645, 0.7789], ["O", 0.3549, 0.031, 0.8802], ["Si", 0.2332, 0.358, 0.9223], ["O", 0.5167, 0.0268, 0.8264], ["O", 0.7468, 0.6196, 0.6706], ["O", 0.8573, 0.363, 0.6794], ["O", 0.7416, 0.488, 0.9502], ["O", 0.4318, 0.4809, 0.8968], ["O", 0.1314, 0.6149, 0.9831], ["O", 0.1205, 0.7025, 0.8125], ["Si", 0.2551, 0.4883, 0.591], ["Ti", 0.4701, 0.0829, 0.5701], ["O", 0.9869, 0.7302, 0.5958], ["O", 0.1436, 0.2744, 0.9475], ["O", 0.0028, 0.1173, 0.9619], ["O", 0.1405, 0.1122, 0.8921], ["O", 0.2274, 0.281, 0.4632], ["O", 0.228, 0.0523, 0.9597], ["O", 0.0894, 0.6691, 0.5059], ["Si", 0.4298, 0.9421, 0.8528], ["O", 0.0891, 0.0299, 0.7535], ["Si", 0.8169, 0.5323, 0.7789], ["O", 0.7538, 0.3826, 0.5228], ["O", 0.0969, 0.0938, 0.4541], ["O", 0.4339, 0.9432, 0.5482], ["Si", 0.2088, 0.2248, 0.5685], ["O", 0.4046, 0.0117, 0.7583], ["O", 0.7737, 0.7567, 0.4692], ["O", 0.9147, 0.502, 0.6101], ["O", 0.6155, 0.5002, 0.5778], ["O", 0.7823, 0.8842, 0.973], ["O", 0.5611, 0.3855, 0.8401], ["O", 0.6812, 0.6793, 0.9849], ["O", 0.2429, 0.2309, 0.7424], ["O", 0.3927, 0.516, 0.5982], ["O", 0.7315, 0.206, 0.8266], ["O", 0.8607, 0.4247, 0.752], ["Si", 0.6693, 0.1604, 0.9259], ["O", 0.6337, 0.7949, 0.8013], ["Ti", 0.3265, 0.2705, 0.7878], ["Ti", 0.2944, 0.7325, 0.7989], ["O", 0.5456, 0.6435, 0.6391], ["Ti", 0.9337, 0.7441, 0.8961], ["O", 0.7471, 0.2131, 0.4644], ["O", 0.7357, 0.0363, 0.9201], ["O", 0.9285, 0.9109, 0.4544], ["O", 0.9102, 0.7061, 0.9557], ["Ti", 0.5826, 0.2352, 0.8409], ["Si", 0.9551, 0.9907, 0.7677], ["O", 0.3323, 0.1618, 0.5818], ["Si", 0.646, 0.6822, 0.4766], ["Ti", 0.0435, 0.5919, 0.6187], ["O", 0.0221, 0.4984, 0.4621], ["O", 0.9446, 0.2937, 0.8343], ["Ti", 0.3842, 0.4404, 0.4822], ["O", 0.5677, 0.6286, 0.8507], ["O", 0.3533, 0.4098, 0.8049], ["O", 0.57, 0.1438, 0.5329], ["O", 0.3133, 0.2607, 0.8988], ["O", 0.9047, 0.7246, 0.844], ["O", 0.5129, 0.402, 0.5158], ["O", 0.5715, 0.1822, 0.8921], ["Si", 0.8702, 0.174, 0.8321], ["Si", 0.187, 0.7115, 0.5369], ["O", 0.761, 0.2679, 0.9229], ["Si", 0.7385, 0.0788, 0.7291], ["O", 0.1783, 0.6474, 0.4344], ["Ti", 0.8615, 0.5138, 0.6601], ["Si", 0.8742, 0.3126, 0.7233], ["O", 0.3125, 0.7328, 0.5164], ["O", 0.0046, 0.9634, 0.5939]]}, "definitions": "The barrier for holes is the channel's valence edge less the insulator's, and that for electrons is the insulator's conduction edge less the channel's. By our own rule, the glass's valence edge passes over one filled level for every 20 anions, which in oxides usually puts it 0.2 to 0.7 eV under the highest, and with nitrogen can put it further. Its conduction edge passes over up to as many empty levels that are spread over fewer than ten atoms.", "notes_on_the_results": {"why_null": "Most of this design's stacks have no gap, so charge can cross their interfaces and pin the line-up. The mean barriers are left null, as are those of each stack with no gap."}, "run_times": ["r²SCAN and HSE06 on the channel's crystal in our DFT code (8 atoms): 41 s on 16 vCPUs (AMD EPYC).", "melt, quench and vibrations of the glass with PET-MAD, 6 runs (111 atoms): 844 to 1,694 s each on 4 vCPUs (AMD EPYC, Intel Xeon).", "r²SCAN relaxation of the glass in our DFT code, 6 runs (111 atoms): 128 to 650 s each on 16 vCPUs (AMD EPYC).", "levels of the glass in our DFT code, once with HSE06 and twice with dielectric-dependent PBE0, 6 runs (111 atoms): 292 to 588 s each on 16 vCPUs (AMD EPYC, Intel Xeon).", "melt and quench of the insulator on the channel with PET-MAD, 10 runs (241 atoms): 1,156 to 1,489 s each on 16 vCPUs (AMD EPYC).", "r²SCAN relaxation of the stack in our DFT code, 10 runs (241 atoms): 225 to 850 s each on 16 vCPUs (Intel Xeon)."]}